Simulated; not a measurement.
{"formula": "Ag3InGa9", "space_group": "C2/m", "property": "plasma frequency and Fermi velocity", "method": {"name": "r²SCAN", "program": "The DFT code and BoltzTraP2 26.3.1", "known_error": "In our tests on 28 metals, its plasma frequencies missed the measured ones by 13% in the median and were mostly too high, most of all in the magnets Fe and FeSn, at 1.7 and 2.6 times the measured."}, "notes": ["BoltzTraP2 interpolated the bands from 5401 irreducible k-points. The sums over the Fermi surface are at 300 K, without spin–orbit coupling. The plasma frequency is Drude's, unscreened. All electrons are taken to have one mean free path λ, which isn't calculated. Correlations that make electrons heavier are left out."], "caution": "The crystal's structure or ground state is in some doubt; see the notes after the results.", "structure": {"cell": {"a": 5.337, "b": 15.674, "c": 6.588, "beta": 114.63}, "sites": [["Ag", "2a", 0, 0, 0], ["Ag", "4f", 0.25, 0.25, 0.5], ["In", "2d", 0, 0.5, 0.5], ["Ga", "2b", 0, 0.5, 0], ["Ga", "8j", 0.1218, 0.1161, 0.7239], ["Ga", "8j", 0.1867, 0.3224, 0.8582]], "relaxed_in": "r²SCAN", "starting_structure": "a calculated one from the Alexandria database"}, "values": {"plasma_frequency_eV": 6.1, "rms_fermi_velocity_1e5_m_per_s": 8.86, "resistivity_times_mean_free_path_1e-16_ohm_m2": 12.6, "lowest_plasma_frequency_eV": 5.57, "highest_plasma_frequency_eV": 6.63, "resistivity_times_mean_free_path_along_best_axis_1e-16_ohm_m2": 11.0, "resistivity_times_mean_free_path_along_worst_axis_1e-16_ohm_m2": 14.8}, "ground_state": {"method": "r²SCAN", "program": "dft", "energy_above_hull_meV_per_atom": 166, "magnetic_order": "none"}, "notes_on_the_results": {"notes": ["The plasma frequency is 6.63 eV at 13° from [101], 6.04 along [10−1] and 5.57 along b, with a root mean square of 6.10. On their own k-mesh, these sums have 0.35 states per eV and atom at the Fermi level.", "The resistivity times λ is 11.0 × 10⁻¹⁶ Ω m² at 14° from [101], 12.7 along [10−1] and 14.8 along b, with a harmonic mean of 12.6.", "The remaining notes are on the crystal's structure and ground state.", "Started from a learned potential's guess instead, DFT relaxes the crystal into another form, with space group C2/m and 18.79 Å³ per atom, which is 11 meV per atom lower, and which the energy above the hull doesn't count."]}, "run_times": {"this_property": ["r²SCAN single point with band energies, 13 runs (13 atoms, 192 k-points): from 22 s (bands at 106 k-points) to 1.9 min (bands at 1,350 k-points) on 16 vCPUs (Intel Xeon), summing to 13 min.", "BoltzTraP2, band interpolation and Boltzmann transport, 4 runs (13 atoms, 7 bands): from 8 s (106 irreducible k-points) to 23 s (1,778 irreducible k-points) on 4 vCPUs (Intel Xeon), summing to 63 s.", "BoltzTraP2, band interpolation and Boltzmann transport (13 atoms, 7 bands, 5,401 irreducible k-points): 70 s on 32 vCPUs (AMD EPYC).", "Together these used 4.1 vCPU-hours."]}}